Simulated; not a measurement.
{"formula": "RbTmSnBr6", "space_group": "P312", "property": "effective masses", "method": {"name": "r²SCAN+rVV10 without spin–orbit coupling or phonons, as the bare bands' conductivity masses, averaged over each edge's carriers at 300 K", "program": "Our DFT code and BoltzTraP2 26.3.1"}, "notes": ["A carrier's mass is the harmonic mean over directions.", "The distance to the next band is the least at one k-point, among the states within 0.1 eV of the edge.", "Spin–orbit coupling on its heavy atoms can change the masses markedly.", "Real 4f levels, which are left out, can lie within the gap, and then take the place of a band edge.", "Coordinates of k are in the reciprocal axes of the conventional cell.", "The remaining notes are on the crystal's structure and ground state.", "Tm is calculated as trivalent, with its 4f electrons held in the core, so their moment and levels are left out. Its PAW file is pslibrary's, regenerated with an added f projector that was set by agreement with VASP.", "Tm's empty 4f level may really lie below the conduction band, and narrow the gap.", "The gap in r²SCAN+rVV10 is usually too narrow, unless a real 4f level lies inside it.", "With spin–orbit coupling a gap in r²SCAN+rVV10 is usually too narrow, so it needn't be nearer the real one than the gap without.", "The ground state's values with spin–orbit coupling are our DFT code's without it, plus the changes that VASP finds in r²SCAN, since our DFT code can't add it with our PAW files that hold 4f electrons in the core."], "caution": "Some of these results are doubtful; see the notes after them.", "structure": {"cell": {"a": 7.476, "c": 6.995}, "sites": [["Rb", "1a", 0, 0, 0], ["Tm", "1d", "1/3", "2/3", 0.5], ["Sn", "1f", "2/3", "1/3", 0.5], ["Br", "6l", 0.0214, 0.3838, 0.2689]], "relaxed_in": "r²SCAN+rVV10", "starting_structure": "a calculated one from the Alexandria database"}, "values": {"electron_mass_mₑ": 1.5, "electron_masses_by_direction_mₑ": {"in the ab plane": 1.4, "along c": 1.6}, "electron_density_of_states_mass_mₑ": 2.1, "effective_density_of_conduction_states_at_300_K_per_cm3": 7.8e+19, "conduction_bottom_at": "near k = (0.67, −0.33, 0.22)", "distance_to_the_next_conduction_band_eV": 0.14, "hole_mass_mₑ": 5.4, "hole_masses_by_direction_mₑ": {"in the ab plane": 5.3, "along c": 5.6}, "hole_density_of_states_mass_mₑ": 5.9, "effective_density_of_valence_states_at_300_K_per_cm3": 3.6e+20, "valence_top_at": "near k = (0.67, −0.33, 0.22)", "distance_to_the_next_valence_band_eV": 1.1}, "ground_state": {"method": "r²SCAN+rVV10", "program": "our DFT code", "energy_above_hull_meV_per_atom": 31, "magnetic_order_without_4f_moments": "none"}, "notes_on_the_results": {"notes": ["The remaining notes are on the crystal's structure and ground state.", "The ground state's band edges weren't searched for again with spin–orbit coupling, so its gap with that may be too wide."], "on_the_method": {"known_error": "We have no test on bands as narrow as its holes', whose masses depend strongly on the functional, and whose real carriers often hop as small polarons."}}, "run_times": {"this_property": ["Our DFT code, r²SCAN+rVV10 single point with band energies (9 atoms, 36 k-points, bands at 33 k-points): 20 s on 4 vCPUs (Intel Xeon).", "Our DFT code, r²SCAN+rVV10 single point with band energies, 4 runs (9 atoms, 36 k-points): from 10 s (bands at 73 k-points) to 29 s (bands at 320 k-points) on 16 vCPUs, summing to 72 s.", "BoltzTraP2, band interpolation and Boltzmann transport (9 atoms, 4 bands, 256 irreducible k-points): 7 s on 4 vCPUs (AMD EPYC).", "Together these used 21 vCPU-minutes."]}}